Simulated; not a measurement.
{"formula": "Ge5SeS4", "space_group": "C2/m", "property": "a calculation that gave no result", "of": {"calculation": "the phonons' Boltzmann equation", "settings": {"functional": "r2SCAN", "temperature": 300, "grain": 100}}, "method": {"name": "the phonons' Boltzmann equation, for the crystal as relaxed in r²SCAN", "program": "dft"}, "caution": "Some of these results are doubtful; see the notes after them.", "structure": {"cell": {"a": 12.755, "b": 3.851, "c": 9.456, "beta": 119.45}, "sites": [["Ge", "2a", 0, 0, 0], ["Ge", "4i", 0.2046, 0, 0.8021], ["Ge", "4i", 0.4024, 0, 0.614], ["Se", "2c", 0, 0, 0.5], ["S", "4i", 0.1998, 0, 0.2923], ["S", "4i", 0.4049, 0, 0.105]], "relaxed_in": "r²SCAN", "starting_structure": "a calculated one from the Alexandria database"}, "ground_state": {"method": "r²SCAN", "program": "dft", "energy_above_hull_meV_per_atom": 156, "magnetic_order": "none"}, "notes_on_the_results": {"notes": ["The conductivity isn't settled, since the fitted force constants miss the cubic forces by 28.7%, where the limit is 25%. That is a failure of the fit, which in a magnet or a metal can come of the electrons changing their state as the atoms move.", "The remaining notes are on the crystal's structure and ground state.", "The ground state's bands, in r²SCAN, touch or overlap only slightly, and that functional can close a real gap."]}, "run_times": {"this_calculation": ["Drawing of randomly displaced supercells: 2 s on 4 vCPUs (AMD EPYC).", "r²SCAN single point, 146 runs: from 14 s (30 atoms, 3×3×3 k-mesh) to 78 s (50 atoms, 48 k-points) on 16 vCPUs (AMD EPYC), summing to 69 min.", "phono3py, harmonic phonons, after a fit of force constants to given forces (10 atoms, 1,050 q-points): 60 s on 16 vCPUs (Intel Xeon).", "Together these used 19 vCPU-hours."]}}